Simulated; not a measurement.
{"reaction": "WHF5 → WF4 + HF", "what": "Reductive elimination of H–F from pentafluorohydridotungsten, in the gas", "about": "Each species is calculated as one uncharged molecule in vacuum, in its lowest form found, whatever its form in a real solid, liquid or vapour. Molecules are chosen to fill series, and some have never been made.", "series": ["Reductive elimination of H–F from MHF5, in the gas", "Reductive elimination of H–X from WHX5, in the gas"], "method": {"program": "The DFT code, in Gaussian basis sets, with all electrons and scalar relativity (X2C).", "structures": "Shapes, conformers and spins were searched with the learned potential OrbMol-v2. The lowest few of each spin were then relaxed in PBE0-D3(BJ), which also gave the harmonic vibrations. That used x2c-TZVPPall on C and H, and the energies' basis on other atoms.", "energies": "Single points on those structures, each with a search for lower electronic states, in x2c-TZVPPall (quadruple zeta from K on) with added diffuse functions, and with no counterpoise correction. Open shells are unrestricted, and so is a singlet where that lowers it. Each species has the spin that is lowest in ωB97M-V, which is the main method. ωB97M(2) is a double hybrid. Its second-order term can fail badly for a partly filled d shell, above all in the first row.", "CCSD(T)": "On restricted Hartree–Fock orbitals, in x2c-TZVPPall, plus MP2's change on going to x2c-QZVPPall with added diffuse functions. Hf to Hg instead have cc-pwCVTZ-PP and cc-pwCVQZ-PP, with core potentials. The valence is correlated, with any shells just under it, and the rest is frozen. It isn't extrapolated to a complete basis.", "thermal_terms": "An ideal gas at 1 bar, of rigid rotors with PBE0-D3(BJ)'s unscaled harmonic vibrations. The entropy of modes under about 100 cm⁻¹ is damped by Grimme's formula. Only one conformer counts, so entropies and free energies of floppy molecules are rough. All the methods share these terms, and the spin–orbit shift.", "charges_and_bond_orders": "Intrinsic charges and spin populations come from the DFT code's own form of intrinsic atomic orbitals, and bond orders are Wiberg–Mayer indices in similar orbitals.", "spin_orbit_coupling": "Its shift is that of self-consistent two-component PBE0, in a triple-zeta basis with spin–orbit core potentials on heavy atoms. A light degenerate radical has its first-order lowering instead, and a free F, Cl or Br atom has its hydride's shift plus that lowering (an atom's from the DFT code's built-in PBE atom)."}, "check_against_measurements": "This reaction counts as unchecked, as the check had too few cases like it. On 16 measured enthalpies of reductive elimination (of H2, CH4, SiH4 or a halogen, mostly from groups 13 and 14), ωB97M-V is off by a mean of 11 kJ/mol (3.7%), and passes the marks that were set beforehand.", "check_of_the_search": "Of 139 random reactions that were searched again, with 2.5 times the effort and other random starts, 0 of 263 species and 2 of 32 saddles came out over 4 kJ/mol lower. The largest fall in a barrier was 41 kJ/mol (13%). The reaction enthalpies moved by a mean of 0.1 kJ/mol (0.04%). That leaves out 1 whose repeat hadn't ended.", "products_less_reactants": {"enthalpy_at_298_K_kJ_per_mol": {"ωB97M-V": 76.8, "PBE0-D3(BJ)": 102.9, "r²SCAN-D4": 140.2, "ωB97M(2)": 82.0, "CCSD(T)": 73.5}, "agreement": "The 5 values agree on its sign. They span 67 kJ/mol, or 87% of ωB97M-V's.", "its_parts_kJ_per_mol": {"ωB97M-V electronic energy": 85.0, "spin–orbit shift": -7.7, "PBE0-D3(BJ) zero-point energy": -6.8, "heating to 298 K": 6.2}, "PBE0-D3(BJ)_entropy_at_298_K_J_per_mol_K": 147, "ωB97M-V_Gibbs_energy_at_1_bar_kJ_per_mol": {"298 K": 33, "500 K": 3, "700 K": -27}, "D3(BJ)_dispersion's_part_of_PBE0's_value_kJ_per_mol": 4.0}, "barrier": {"path": "One step, in the reactant's spin, in which a hydrogen moves from the centre to the ligand, which leaves. No other mechanism was searched, and one may be faster.", "search": "It's the lowest found in 16 tries with the learned potential OrbMol-v2, refined in PBE0-D3(BJ). It was followed downhill to both sides in PBE0-D3(BJ) too.", "check_against_measurements": "This reaction counts as unchecked, as the check had too few cases like it. A check on 9 measured activation energies (of β-hydride elimination from alkyls of B, Al and Ga, and of the decay of SiH4, Si2H6 and GeH4) missed its marks, as only 5 gave a saddle in PBE0. With ωB97M-V added for such saddles, 9 of the same cases give one, and ωB97M-V is off by a mean of 10 kJ/mol (6.3%), and most on Si2H6, whose saddle lies under its products. Its changes between like molecules are 83% off, and too few are clear for a verdict.", "from_the_separate_reactants_to_the_saddle_without_tunnelling": {"enthalpy_at_298_K_kJ_per_mol": {"ωB97M-V": 137.3, "PBE0-D3(BJ)": 144.2, "r²SCAN-D4": 155.9, "ωB97M(2)": 139.9, "CCSD(T)": 138.5}, "agreement": "The 5 values agree on its sign. They span 19 kJ/mol, or 14% of ωB97M-V's.", "its_parts_kJ_per_mol": {"ωB97M-V electronic energy": 148.2, "spin–orbit shift": -2.6, "PBE0-D3(BJ) zero-point energy": -9.3, "heating to 298 K": 1.1}, "PBE0-D3(BJ)_entropy_at_298_K_J_per_mol_K": 10, "ωB97M-V_Gibbs_energy_at_1_bar_kJ_per_mol": {"298 K": 134, "500 K": 132, "700 K": 130}, "D3(BJ)_dispersion's_part_of_PBE0's_value_kJ_per_mol": 0.1}, "saddle_in_PBE0-D3(BJ)": {"imaginary_wavenumber_cm⁻¹": 914, "breaking": [{"bond": "W–H", "length_Å": 1.817, "order": 0.47}, {"bond": "W–F", "length_Å": 2.158, "order": 0.43}], "forming": [{"bond": "F–H", "length_Å": 1.146, "order": 0.37}], "moving_hydrogen's_intrinsic_charge_e": 0.29, "centre's_intrinsic_charge_e": 1.9, "atoms_Å": "W 0.000 0.000 0.000; H -0.005 1.375 -1.188; F 0.741 1.229 1.124; F -0.371 -1.016 -1.467; F -1.095 1.613 -0.925; F -1.685 -0.020 0.741; F 1.375 -1.145 0.401"}}, "rates": {"method": "Transition-state theory for this one path, with no tunnelling or recrossing. It's capped where the step or its reverse would outrun the collisions of hard spheres 5 Å across. It's the forward rate alone, in the high-pressure limit, so a small molecule at a reactor's pressure can be far slower, and a surface far faster. The rates aren't checked against measurements, and an error of 10 kJ/mol changes one 8-fold at 300 °C. The methods share their entropies, whose error can be tenfold too, and isn't in the spread.", "200 °C": {"log10_of_the_rate_per_s": {"ωB97M-V": -1.6, "PBE0-D3(BJ)": -2.4, "r²SCAN-D4": -3.7, "ωB97M(2)": -1.9, "CCSD(T)": -1.8}, "spread_across_methods_in_powers_of_ten": 2.0, "in_ωB97M-V": {"set_by": "the saddle", "ΔH_kJ_per_mol": 137, "log10_of_the_prefactor_of_exp(−ΔH/RT)_per_s": 13.5}}, "300 °C": {"log10_of_the_rate_per_s": {"ωB97M-V": 1.1, "PBE0-D3(BJ)": 0.5, "r²SCAN-D4": -0.6, "ωB97M(2)": 0.9, "CCSD(T)": 1.0}, "spread_across_methods_in_powers_of_ten": 1.7, "in_ωB97M-V": {"set_by": "the saddle", "ΔH_kJ_per_mol": 137, "log10_of_the_prefactor_of_exp(−ΔH/RT)_per_s": 13.6}}, "400 °C": {"log10_of_the_rate_per_s": {"ωB97M-V": 3.0, "PBE0-D3(BJ)": 2.5, "r²SCAN-D4": 1.6, "ωB97M(2)": 2.8, "CCSD(T)": 2.9}, "spread_across_methods_in_powers_of_ten": 1.4, "in_ωB97M-V": {"set_by": "the saddle", "ΔH_kJ_per_mol": 136, "log10_of_the_prefactor_of_exp(−ΔH/RT)_per_s": 13.6}}}, "species": [{"species": "WHF5", "name": "pentafluorohydridotungsten", "formula": "HF5W", "spin": "singlet", "starts_relaxed": {"by the learned potential": 16, "by DFT, until clearly higher": 3}, "in_PBE0-D3(BJ)": {"bonds_to_the_centre": [{"ligand": "H", "count": 1, "distances_Å": {"W–H": 1.683}, "bond_order": 0.82, "relaxed_force_constant_N_per_m": 251, "ligand's_intrinsic_charge_e": -0.11}, {"ligand": "F", "count": 5, "distances_Å": {"W–F": 1.837}, "bond_order": 0.82, "relaxed_force_constant_N_per_m": 461, "ligand's_intrinsic_charge_e": -0.42}], "angles_degrees": {"F–W–F": [80, 83, 85, 92, 131, 142], "F–W–H": [74, 81, 129]}, "centre's_charge_e": {"intrinsic": 2.24, "Bader": 3.22}, "dipole_moment_D": 0.64, "highest_filled_level_eV": -10.31, "orbital_gap_eV": 6.16, "zero_point_energy_kJ_per_mol": 54.7, "entropy_at_298_K_J_per_mol_K": 357, "strongest_harmonic_infrared_bands_[cm⁻¹,km/mol]": [[287, 25], [651, 74], [705, 435], [836, 28], [2090, 62]], "atoms_Å": "W 0.000 0.000 0.000; H 0.936 1.289 -0.543; F 0.668 0.583 1.609; F -0.499 -1.535 -0.888; F -0.997 0.867 -1.277; F -1.553 0.020 0.991; F 1.631 -0.838 -0.108"}}, {"species": "WF4", "name": "tungsten tetrafluoride", "formula": "F4W", "spin": "singlet", "spins_tried": ["singlet", "triplet"], "electronic_energies_of_other_low_spins_over_this_one_kJ_per_mol": {"triplet": {"ωB97M-V": 52.8, "PBE0-D3(BJ)": 37.0, "r²SCAN-D4": 46.2, "ωB97M(2)": 64.7}}, "starts_relaxed": {"by the learned potential": 34, "by DFT, until clearly higher": 10}, "in_PBE0-D3(BJ)": {"bonds_to_the_centre": [{"ligand": "F", "count": 4, "distances_Å": {"W–F": 1.821}, "bond_order": 0.88, "relaxed_force_constant_N_per_m": 532, "ligand's_intrinsic_charge_e": -0.42}], "angles_degrees": {"F–W–F": [92, 159]}, "centre's_charge_e": {"intrinsic": 1.69, "Bader": 2.49}, "dipole_moment_D": 0.0, "highest_filled_level_eV": -7.31, "orbital_gap_eV": 3.95, "zero_point_energy_kJ_per_mol": 23.1, "entropy_at_298_K_J_per_mol_K": 331, "strongest_harmonic_infrared_bands_[cm⁻¹,km/mol]": [[167, 3], [192, 33], [700, 15], [724, 439]], "atoms_Å": "W 0.000 0.000 0.000; F 0.075 -1.737 -0.541; F 0.448 1.759 0.153; F 0.791 -0.401 1.591; F -1.314 0.378 -1.203"}}, {"species": "HF", "name": "hydrogen fluoride", "formula": "HF", "smiles": "F", "spin": "singlet"}], "run_times": ["search over shapes, conformers and spins, with the learned potential OrbMol-v2, 3 runs (2 to 7 atoms): 10 to 29 s each on 4 vCPUs (AMD EPYC).", "PBE0-D3(BJ) relaxations and vibrations, in the DFT code, 3 runs (2 to 7 atoms): 4 to 1,306 s each on 4 vCPUs (AMD EPYC).", "single points in four functionals, with PBE0's charges and bond orders, in the DFT code, 5 runs (2 to 7 atoms): 9 to 210 s each on 4 vCPUs (AMD EPYC).", "PBE0 single points without and with spin–orbit coupling, in the DFT code, 4 runs (2 to 7 atoms): 3 to 35 s each on 4 vCPUs (AMD EPYC).", "CCSD(T) in a triple-zeta basis, and MP2 in a quadruple-zeta one, in the DFT code, 2 runs (7 atoms): 49 to 60 s each on 16 vCPUs (AMD EPYC).", "CCSD(T) in a triple-zeta basis, and MP2 in a quadruple-zeta one, in the DFT code (5 atoms): 43 s on 8 vCPUs (AMD EPYC).", "CCSD(T) in a triple-zeta basis, and MP2 in a quadruple-zeta one, in the DFT code (2 atoms): 3 s on 4 vCPUs (AMD EPYC).", "search for the saddle point, with the learned potential OrbMol-v2 (7 atoms): 61 s on 4 vCPUs (AMD EPYC).", "PBE0-D3(BJ) saddle search and vibrations, in the DFT code (7 atoms): 472 s on 4 vCPUs (AMD EPYC)."]}